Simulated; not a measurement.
{"formula": "Sr2MgWO6", "space_group": "I4/m", "property": "point defect", "of": {"defect": "F on O's site", "site": ["O", "8h", 0.2238, 0.2946, 0]}, "method": {"name": "r²SCAN supercell at one k-point, searched from several starting structures in PBEsol, corrected for its size, and set against HSE06's band edges", "program": "VASP 6.6.1, with our DFT code for the band edges and the permittivity, and pydefect 0.10.1 for the correction", "known_error": "Twenty donors' levels were 0.15 eV from measured ones on average, but the seven deeper than 0.1 eV were 0.4 off and the worst 1.4; formation energies were 0.5 eV off for Schottky and Frenkel pairs, nearly all in halides, and a like calculation of neutral oxygen vacancies was 0.8 eV off."}, "notes": ["Charges from +1 to −1 were calculated, in a supercell of 60 atoms whose images lie 9.7 Å apart. There, at one mean-value k-point, away from Γ, VASP relaxed eleven defect structures with PBEsol, and then, with r²SCAN, the best at each charge that the defect held. A relaxation stops, often at its first step in the second functional, once it is predicted to gain under 4 meV more in the first or 8 meV in the second, and that gain is counted. One that runs out of steps may have up to 50 meV left. The size correction (after Kumagai and Oba) uses a static permittivity of 19 to 22 by axis. Of two sites it is on the one that is lowest at a charge of +1, by 0.04 eV in PBEsol. Its other charges were started only there, and on another site its levels may differ.", "Only the nearest neighbours are listed, so longer bonds may be left out. In such a compound of W, HSE06's gap may be too wide as well as too narrow, and the levels' depths err with it. The edges' error also passes into the formation energies of charged states, and of those with a shallow or localised carrier.", "The remaining notes are on the crystal's structure and ground state.", "In a wide-gap oxide of Ti, V, Nb, Ta, Mo or W, the gap in r²SCAN is typically 0 to 15% below the measured edge of absorption, by our tests."], "caution": "Some of these results are doubtful; see the notes after them.", "structure": {"cell": {"a": 5.57, "c": 7.971}, "sites": [["Sr", "4d", 0, 0.5, 0.25], ["Mg", "2a", 0, 0, 0], ["W", "2b", 0, 0, 0.5], ["O", "4e", 0, 0, 0.259], ["O", "8h", 0.2238, 0.2946, 0]], "relaxed_in": "r²SCAN", "starting_structure": "a calculated one from the Materials Project"}, "values": {"host_band_gap_eV": 4.46, "stable_charges": [1, 0], "further_charges_may_be_stable": true, "transition_levels": [{"charges": "+1/0", "above_valence_band_eV": 3.67, "below_conduction_band_eV": 0.78, "kind": "electron localised at the defect"}], "formation_energy_with_fermi_level_at_valence_band_top_eV": {"+1": -2.78, "0": 0.89}, "formation_energy_with_fermi_level_in_mid_gap_eV": -0.56, "growth_for_these_energies": {"favours_the_defect": "most", "chemical_potentials_from_elements_at_0_K_eV": {"F": -4.65, "O": -3.48}, "in_equilibrium_with": ["elemental W", "solid MgO from the Materials Project", "solid SrF₂ from the Materials Project", "solid SrWO₄ from the Materials Project"]}, "unpaired_electrons": {"+1": 0, "0": 1}, "capture_of_a_carrier": {"charge_before": 0, "captures": "hole", "zero_phonon_line_eV": 3.67, "relaxation_energy_eV": 0.96, "mean_phonon_energy_meV": 82, "huang_rhys_factor": 11.7, "classical_barrier_to_nonradiative_capture_eV": 1.93, "emission_peak_if_radiative_eV": 2.72, "emission_width_at_300_K_eV": 0.69}}, "ground_state": {"method": "r²SCAN", "program": "our DFT code", "energy_above_hull_meV_per_atom": 0, "magnetic_order": "none"}, "notes_on_the_results": {"notes": ["Aligned by the mean electrostatic potential, HSE06's valence-band top lies 0.74 eV below r²SCAN's, and its conduction-band bottom 0.38 eV above r²SCAN's, whose gap is 3.34 eV with the supercell's settings. These values leave out spin–orbit coupling, which narrows the ground state's gap by 0.02 eV. Unless it is said below, a deep level stays put while those edges move, so its depth changes by that edge's shift.", "At the level (+1/0) the electron is localised on a single W (one with 1 F and 5 O neighbours). Its energy is taken from the orbital that it fills, in the distorted cell with that orbital empty, since r²SCAN would spread it out, and moves with the conduction-band bottom from r²SCAN to HSE06. It isn't known whether the defect can turn negative, since no starting structure put a second electron into the first one's distortion.", "At a charge of +1, it has 1 Mg at 2.04 Å, 1 W at 2.20 Å and 2 Sr at 2.63 Å, where O had 1 W at 1.92 Å, 1 Mg at 2.06 Å and 2 Sr at 2.61 Å. At a charge of 0 the defect has the localised electron. 71% of its orbital is on one W. The W's 5 bonds to O, of 1.80 to 1.90 Å, lengthen by between 0.00 and 0.07 Å, and its bond to F, of 2.20 Å, lengthens by 0.03 Å.", "At a charge of 0 the defect can capture a hole from the valence-band top, which frees 3.67 eV. The atoms then move, by 1.9 amu^½ Å in mass-weighted distance, and give 0.96 eV to phonons, so the emission peaks at 2.72 eV. Of that relaxation, 0.39 eV is the correction for the cell's size, mostly for the ions' polarisation beyond it. The motion and its forces are only those within the cell. By the forces that set off that motion, the phonons' mean energy is 82 meV, and so the Huang–Rhys factor is 12. That makes the band 0.66 eV wide at half its height in the cold, and 0.69 eV at 300 K. The two states' parabolas cross 1.9 eV up, which is the classical barrier to capture without light. Any error in HSE06's gap passes into these energies. Stiff modes rule the phonons' mean energy, so the Huang–Rhys factor is a lower bound. The hole is taken from its band's edge, though by this method it first traps itself in this crystal, by 0.57 eV, which would lower the zero-phonon line by as much. In our tests in GaN, this method's emission peaks were 0.15 to 0.9 eV too low.", "At a charge of −1 the extra electrons spread widely from each of the search's usual starting structures that settled in PBEsol, whose conduction band lies too low. A DX centre isn't ruled out.", "By this method an electron also traps itself in the perfect crystal, by 0.40 eV, so no more than the rest of its depth binds it to the defect.", "F₂ and O₂ are taken as no richer than at 1000 K and 1 bar, and all else is at 0 K. With the Fermi level less than 2.78 eV above the valence-band top its energy is below zero, so it would form until it had pushed the Fermi level back."]}, "run_times": {"this_property": ["Our DFT code, HSE06 single point with band energies (10 atoms, 4×4×4 k-mesh, bands at 5 k-points): 20 s on 16 vCPUs (AMD EPYC).", "Our DFT code, r²SCAN single point with band energies (10 atoms, 6×6×6 k-mesh, bands at 4 k-points): 6 s on 4 vCPUs (AMD EPYC).", "Our DFT code, r²SCAN DFPT Γ-point phonons, permittivity and Born charges with their ground state (10 atoms, 4×4×4 k-mesh, further k-points of its own for the field's response): 9 s on 16 vCPUs (AMD EPYC).", "pydefect, finite-size charge corrections, 13 runs: 2 to 3 s each on 4 vCPUs, summing to 32 s.", "Its runs, timed or not, include those on the perfect crystal, and any on an element, but not those behind its hull of competing phases."]}}